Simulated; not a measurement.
{"formula": "Cs3GdO3", "space_group": "C2/m", "property": "refractive index and optical absorption", "method": {"name": "r²SCAN+rVV10 by independent particles, moved to HSE06's gap, without excitons, local fields, phonons or spin–orbit coupling", "program": "dft", "known_error": "We have no test on magnets, and in our tests on 54 other crystals with direct gaps over 1.2 eV, it missed the refractive index measured below the gap by 3% on average."}, "notes": ["In a magnet one shift for all transitions is crude, and those within an ion's own shell, which colour many such crystals, are missing. r²SCAN+rVV10 misplaces the f levels of Gd, so the transitions from or to them are unreliable.", "The onsets share the error of HSE06's gap. In our tests on 150 semiconductors to which it gave 1 to 4 eV, HSE06 missed the measured gap by 0.3 eV on average, and was up to about 1 eV too narrow in ionic ones.", "The remaining notes are on the crystal's structure and ground state.", "The gap in r²SCAN+rVV10 is typically 20 to 30% too narrow, by our tests.", "r²SCAN+rVV10 can choose the wrong magnetic order, or give one to a crystal that really has none."], "structure": {"cell": {"a": 7.951, "b": 12.556, "c": 7.562, "beta": 100.7}, "sites": [["Cs", "4g", 0, 0.2062, 0], ["Cs", "4h", 0, 0.262, 0.5], ["Cs", "4i", 0.357, 0, 0.1472], ["Gd", "4i", 0.1757, 0, 0.6532], ["O", "4i", 0.1035, 0, 0.3544], ["O", "8j", 0.1955, 0.3608, 0.2303]], "relaxed_in": "r²SCAN+rVV10", "starting_structure": "a calculated one, made by putting other elements into a structure from the Materials Project or the Crystallography Open Database and relaxing it with the learned potential PET-OMat"}, "values": {"refractive_index_at_long_wavelengths": 1.82, "electronic_permittivity": 3.32, "refractive_index_at_589_nm": 1.86, "refractive_index_at_589_nm_by_polarisation": {"at 35° from c": 1.83, "along b": 1.86, "at 45° from a": 1.9}, "birefringence_at_long_wavelengths": 0.065, "birefringence_at_589_nm": 0.071, "abbe_number": 28, "onset_of_direct_absorption_at_1_per_μm_eV": 3.9, "onset_above_band_gap_eV": 0.38, "onset_of_direct_absorption_at_10_per_μm_eV": 5.09, "direct_absorption_at_589_nm_per_μm": 0, "efficiency_of_an_ideal_solar_cell_0.5_μm_thick_by_direct_absorption_percent": 0.1}, "ground_state": {"method": "r²SCAN+rVV10", "program": "dft", "energy_above_hull_meV_per_atom": 52, "magnetic_order": "antiferromagnetic"}, "notes_on_the_results": {"notes": ["Every transition is moved up by 1.01 eV, which makes the least direct gap 3.57 eV, as in HSE06. The band gap in HSE06 is 3.52 eV, and without phonons nothing is absorbed between the two.", "The transition across r²SCAN+rVV10's least direct gap, at Γ, is forbidden or nearly so: its Kane energy 2|p|²/m is under 0.01 eV. No transition at that point up to 3.0 eV higher has a mean Kane energy of 1 eV.", "Direct absorption that is under 1 per μm, but can still matter in a thick piece, begins at the least direct gap of 3.57 eV.", "Some polarisation reaches 1 per μm at 3.87 eV, and at 3.98 eV all of them do, a spread of 0.12 eV. The first polarisation lies at 9° from c and the last along b, 90° apart.", "Up to 11 eV, the mean ε₂, smoothed by 0.1 eV, has peaks of 3.3 at 6.5 eV and 3.4 at 7.3 eV.", "The remaining notes are on the crystal's structure and ground state.", "Another structure of this formula, one built by analogy in space group P2_1/c, lies 14 meV per atom below the crystal."]}, "run_times": {"this_property": ["HSE06 single point with band energies (14 atoms, 3×3×3 k-mesh, bands at 6 k-points, spin-polarised): 1.8 min on 16 vCPUs (AMD EPYC).", "r²SCAN+rVV10 single point with independent-particle optics (14 atoms, 5×5×5 k-mesh, 154 bands, k·p interpolation between the k-points, spin-polarised): 3.0 min on 16 vCPUs (Intel Xeon).", "r²SCAN+rVV10 single point with independent-particle optics (14 atoms, 5×5×5 k-mesh, 1 k-point for the optics, 54 empty bands, spin-polarised): 2.8 min on 16 vCPUs (Intel Xeon).", "Together these used 2.0 vCPU-hours."]}}